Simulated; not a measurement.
{"fragment": "SiHBr", "formula": "SiHBr", "face": "Mo(110)", "about": "Part of a network of reactions for the thermal atomic layer deposition of Mo on itself. The slab was cut from the crystal at rev-vdW-DF2's lattice (a = 3.149 Å), and is 6.7 Å thick, with its lowest 50% of atoms held. In rev-vdW-DF2's tests of this slab with Cl, CO and an adatom, a finer k-mesh than the energies' moved an energy of adsorption by up to 0.03 eV (1.5%), a wider cell (where the site was the same) by 0.02 eV (0.8%), and more held layers by 0.02 eV (0.9%), where the percentages are of those energies' mean size. ", "method": "Plane-wave PAW DFT. rev-vdW-DF2 made the structures and vibrations, from starts that learned potentials proposed, and r²SCAN+rVV10, optB88-vdW and RPBE are single points on those structures. optB88-vdW is close kin to rev-vdW-DF2, so their agreement shows little, and RPBE has no dispersion, so it binds large fragments too weakly. A star marks what is adsorbed. Each fragment is alone in its cell on a clean face, where a film that grows is crowded and rough. Energies are electronic, with no zero-point energy unless they say so. The slab is Mo64, with its lowest 32 atoms held, in a cell of 1.12 nm² by 25 Å, with a dipole correction. Its k-mesh is 2×2 shifted for structures and 3×3 for energies, which are extrapolated from a Gaussian smearing of 0.2 eV. Each energy had a search for lower electronic states. rev-vdW-DF2's also tested for a magnet, and the other methods have spin only where it found one. Free molecules and solids were relaxed in rev-vdW-DF2 too, in cells and meshes of their own, and each method has one cutoff for them and the slab. Atoms count as bonded within 1.22 times the sum of their covalent radii plus 0.1 Å, and hollows of different stacking aren't told apart. Wavenumbers are with the slab held still, so by the reduced mass the stretch of a bond to one of its atoms is too low, by up to about half where that atom is much the lighter.", "search": "The learned potential PET-MAD relaxed 40 starts, which were made by docking it at random sites. Another learned potential relaxed 96 more starts. DFT relaxed 4 of the proposed structures.", "known_errors": ["Against 9 binding energies of H, O and small molecules on Ru, Rh and Ir, derived from measurements, the mean absolute error was 0.33 eV (29% of the mean size) in rev-vdW-DF2, 0.49 (43%) in r²SCAN+rVV10, 0.33 (29%) in optB88-vdW and 0.29 (25%) in RPBE. In rev-vdW-DF2, all of them were too strong. RPBE's error is mostly that of NH₃ and two alkanes, which it binds too weakly or not at all. In rev-vdW-DF2, 7 differences between them of over 0.2 eV (0.61 on average) were 25% off, and 100% had the right sign. So rev-vdW-DF2 missed our pass mark (0.2 eV and 25%, with differences under 50% off and 85% right in sign). Trends between faces are barely tested. No measured case had a halogen, a precursor or a large ligand, or was on Mo or a compound.", "A random 75 early fragments were searched again, about three times as hard and from another seed. In rev-vdW-DF2 that found a state over 0.1 eV lower (3% of a mean formation energy) in 6 of them, by at most 0.8 eV. The larger ones among them had had about 50 to 65 starts on PET-MAD, where later ones have 112."], "first_starts_that_became_something_else_on_PET-MAD": {"SiH* + Br*": 20, "Br* + H* + Si*": 14, "SiBr* + H*": 6}, "formation_energy_eV": {"reaction": "SiH4(g) + HBr(g) → SiHBr* + 2 H2(g)", "rev-vdW-DF2": -2.73, "r²SCAN+rVV10": -2.94, "optB88-vdW": -2.63, "RPBE": -2.2, "range": "0.74 eV, 28% of their mean size (0.31 eV without RPBE)", "signs": "agree"}, "in_rev-vdW-DF2": {"bonded": "Si to 4 Mo; H to 1 Mo", "bonds_to_the_slab_Å": {"Si1–Mo(s)": [2.46, 2.47, 2.81, 2.94], "H2–Mo(s)": [1.84]}, "own_bonds_Å": {"Si1–H2": 1.71, "Si1–Br3": 2.24}, "bader_charge_e": -0.49, "bader_charges_e": {"Si1": 0.66, "H2": -0.51, "Br3": -0.64}, "work_function_eV": {"clean": 4.84, "with_it": 5.04}, "d_band_centre_of_the_bonded_atoms_when_clean_eV": -0.21, "largest_move_of_a_slab_atom_Å": 0.07, "wavenumbers_cm-1": "22 44 95 136 238 255 484 1005 1522", "poses_and_their_eV_above_it_on_the_structures_mesh": [["Si to 4 Mo; H to 1 Mo", 0.0], ["Si to 4 Mo; H to 1 Mo", 0.14]], "structure_Å": "Si1 0.00 0.00 1.87; H2 -0.74 -1.54 1.85; Br3 0.04 0.07 4.11; Mo(s) -0.88 -1.38 0.02; Mo(s) -1.76 1.25 0.07; Mo(s) 1.90 -1.32 0.05; Mo(s) 1.00 1.26 0.01"}, "doubts": ["Some of these results are doubtful; see the notes after them."], "notes_on_the_results": {"doubts": ["In DFT 2 of its 4 starts didn't stay whole, and the lowest of those became SiH* + Br*, so this minimum may be a high and short-lived one, whose energy is no guide to how strongly the face binds it."]}, "run_times": ["a search for a fragment's poses with the learned potential PET-MAD (67 atoms): 125 s on 16 vCPUs (Intel Xeon).", "relaxations with a learned potential, and not DFT (67 atoms): 9 s on one shared H100.", "rev-vdW-DF2 relaxation of a slab, 5 runs (64 to 67 atoms): 29 to 272 s each on 16 vCPUs (AMD EPYC, Intel Xeon).", "rev-vdW-DF2 single point on a slab, with a search for lower electronic states, 3 runs (64 to 67 atoms): 20 to 343 s each on 16 vCPUs (AMD EPYC, Intel Xeon).", "r²SCAN+rVV10 single point on a slab, with a search for lower electronic states, 2 runs (64 to 67 atoms): 166 to 182 s each on 16 vCPUs (AMD EPYC, Intel Xeon).", "optB88-vdW single point on a slab, with a search for lower electronic states, 2 runs (64 to 67 atoms): 41 to 79 s each on 16 vCPUs (AMD EPYC).", "RPBE single point on a slab, with a search for lower electronic states, 2 runs (64 to 67 atoms): 32 to 45 s each on 16 vCPUs (AMD EPYC).", "rev-vdW-DF2 force constants of an adsorbate by finite differences in the DFT code (67 atoms): 261 s on 16 vCPUs (AMD EPYC)."]}